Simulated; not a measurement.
{"material": "amorphous Ge₃₆As₂₆Te₃₈", "family": "selector and phase-change alloys", "design": {"base": "As", "second": "Ge", "second_percent": 36, "third": "Te", "third_percent": 38, "fourth": null, "fourth_percent": 0}, "nominal_atomic_percent": {"As": 26.0, "Ge": 36.0, "Te": 38.0}, "method": "One cell of this glass, which learned potentials quenched from the melt and DFT then relaxed. One cell's values scatter about the glass's. The melts were cooled under a load, which was chosen to bring six trial glasses near their measured densities. So fast a quench leaves more disorder than a real glass has, and the composition may really crystallise or unmix. VASP then calculated the cells in r²SCAN+rVV10 at one k-point, without spin. A cell counts as relaxed if no force is over 0.15 eV/Å. A learned potential proposes how the ions follow a strain or a field, and directions in which it slides are pinned. That can leave one cell's modulus a fifth too high. The moduli are Voigt's averages, an upper bound. Neighbours are counted within 0.4 Å of the sum of their covalent radii but not across four-membered rings, and their means are over the atoms. The mean bond length averages each kind of bond's median. The formation energy is from the elements' crystals and molecules, whose runs had their own cutoff and k-meshes, with no correction. The electrons' responses are plain r²SCAN's. The spectrum is of independent electrons on a finer mesh, with the empty bands raised by HSE06's shift. Tauc's line is fitted where α is 100,000 to 400,000 per cm. The index is at 1550 nm, from that spectrum alone. The index leaves out the defects' absorption, below the Tauc gap or under 0.25 eV in r²SCAN. A nearly gapless cell's index can be a fifth from the others'.", "check_against_measurements": {"summary": "Against measurements on chalcogenide films and glasses, this method's mean error, and its root-mean-square error in a change, were: density 3% low and 4% (32 cases, and 1 with no value); Young's modulus 14% low and 20% (32 cases); index 7% high and 11% (18 cases); dielectric constant κ 4% high and 24% (8 cases, and 2 with no value); Tauc gap 22% low and 29% (27 cases). Over amorphous materials of all sorts, they were 1% high and 2% for 50 bond lengths, and 1% high and 13% for 53 coordination numbers. Between like materials the Tauc gap did no better than predicting no change. There were too few cases to judge dielectric constant κ. No formation energy or thermal conductivity was compared.", "properties": {"density": {"bar": "met", "least_change_taken_as_resolved": "10%"}, "Young's modulus": {"bar": "missed, with an error in a change of 20%, against a bar of 13% and 44% for predicting no change", "least_change_taken_as_resolved": "22%"}, "refractive index": {"bar": "missed, with an error in a change of 11%, against a bar of 3.5% and 22% for predicting no change", "least_change_taken_as_resolved": "13%"}, "mean bond length": {"bar": "missed, with an error in a change of 2.7% among films, against a bar of 2% and 22% for predicting no change", "least_change_taken_as_resolved": "4%"}, "mean coordination number": {"bar": "missed, with an error in a change of 13% (15% among films), against a bar of 10% and 69% for predicting no change", "least_change_taken_as_resolved": "17%"}}, "failed": {"Tauc gap, between like materials": "an error in a change of 29%, against a bar of 9% and 24% for predicting no change"}}, "atoms_in_the_cell": {"As": 26, "Ge": 36, "Te": 38}, "density_g_per_cm3": 5.235, "youngs_modulus_gpa": 29.89, "mean_coordination": 2.98, "mean_bond_length_angstrom": 2.597, "formation_energy_ev_per_atom": 0.07, "bulk_modulus_gpa": 19.349, "shear_modulus_gpa": 12.028, "failures": [], "structure_from_the_learned_potential": {"cubic_cell_side_angstrom": 14.397, "positions_angstrom": {"As": [[4.05, 14.098, 9.92], [3.428, 8.594, 2.851], [1.967, 8.466, 10.248], [2.344, 4.363, 3.549], [7.019, 10.831, 7.665], [11.795, 11.145, 13.178], [12.646, 9.6, 11.494], [0.573, 13.644, 7.922], [11.443, 2.509, 2.926], [10.173, 0.49, 3.426], [9.281, 11.252, 13.146], [9.361, 13.626, 12.355], [9.295, 13.681, 8.811], [14.277, 4.285, 3.782], [0.679, 0.542, 4.26], [3.816, 1.614, 6.431], [9.02, 13.179, 6.392], [4.306, 7.892, 13.313], [9.364, 10.746, 6.838], [4.45, 1.872, 8.839], [7.362, 8.707, 1.157], [4.061, 10.736, 1.888], [0.043, 5.749, 7.701], [7.558, 12.144, 9.712], [9.008, 9.12, 4.988], [3.868, 6.948, 10.289]], "Ge": [[8.891, 10.016, 2.672], [5.71, 5.83, 13.507], [8.783, 6.193, 10.926], [1.501, 11.391, 7.688], [7.833, 5.586, 5.92], [5.557, 11.687, 3.787], [5.39, 9.832, 0.055], [2.325, 1.9, 3.006], [9.127, 3.529, 2.436], [2.765, 7.505, 0.775], [11.016, 9.733, 9.548], [7.54, 6.248, 0.717], [9.971, 0.335, 0.042], [11.209, 13.911, 5.443], [5.401, 13.773, 14.17], [13.817, 0.166, 0.917], [7.057, 2.018, 11.605], [4.732, 7.106, 7.972], [11.753, 13.175, 11.826], [3.134, 13.741, 0.953], [2.318, 5.116, 1.164], [1.183, 7.88, 8.013], [13.125, 7.156, 0.8], [0.071, 2.512, 5.507], [9.337, 3.24, 12.882], [5.768, 7.858, 2.881], [1.592, 14.18, 10.079], [10.867, 3.32, 5.144], [2.185, 14.177, 6.102], [12.591, 5.52, 11.13], [6.769, 8.49, 8.538], [13.809, 14.236, 12.717], [11.898, 9.574, 4.488], [8.943, 10.446, 10.839], [13.729, 6.119, 5.307], [0.488, 6.357, 12.078]], "Te": [[1.054, 12.355, 11.852], [8.4, 2.916, 5.759], [4.332, 3.861, 0.084], [3.303, 10.588, 9.458], [0.716, 8.73, 14.188], [6.291, 9.218, 5.039], [11.136, 5.918, 5.151], [10.422, 3.96, 10.487], [4.454, 1.035, 12.159], [11.679, 12.401, 9.281], [13.881, 9.775, 7.687], [9.904, 5.247, 0.368], [7.769, 12.291, 2.313], [0.045, 4.726, 14.27], [11.288, 9.529, 1.883], [14.256, 8.275, 3.932], [5.473, 4.872, 6.936], [12.31, 6.759, 8.811], [0.232, 1.762, 11.1], [8.84, 6.929, 8.266], [2.832, 11.73, 5.49], [6.917, 8.734, 11.13], [13.001, 12.098, 4.917], [1.853, 3.161, 7.325], [11.252, 13.183, 1.738], [2.369, 4.849, 10.748], [5.554, 11.623, 12.637], [1.83, 1.629, 0.429], [7.071, 1.628, 8.927], [3.03, 8.017, 6.228], [11.648, 2.175, 13.754], [11.543, 7.521, 12.688], [7.893, 1.568, 1.017], [6.629, 5.387, 3.031], [0.944, 12.419, 1.538], [4.427, 0.357, 3.118], [12.258, 1.756, 6.849], [6.393, 4.746, 11.167]]}}, "structure_relaxed_by_dft": {"cubic_cell_side_angstrom": 14.399, "positions_angstrom": {"As": [[4.111, 14.076, 9.913], [3.346, 8.729, 2.78], [1.873, 8.39, 10.252], [2.303, 4.417, 3.509], [7.038, 10.881, 7.725], [11.89, 11.107, 13.199], [12.657, 9.504, 11.489], [0.599, 13.627, 7.91], [11.443, 2.545, 2.853], [10.189, 0.508, 3.43], [9.385, 11.194, 13.23], [9.319, 13.544, 12.397], [9.329, 13.696, 8.779], [14.234, 4.3, 3.722], [0.741, 0.552, 4.236], [3.856, 1.599, 6.419], [9.046, 13.132, 6.371], [4.332, 7.933, 13.271], [9.355, 10.668, 6.838], [4.424, 1.88, 8.854], [7.327, 8.716, 1.249], [4.096, 10.799, 1.83], [14.397, 5.684, 7.67], [7.609, 12.178, 9.754], [8.795, 9.042, 4.989], [3.795, 6.868, 10.297]], "Ge": [[8.926, 10.036, 2.707], [5.722, 5.863, 13.524], [8.768, 6.109, 10.897], [1.481, 11.346, 7.68], [7.925, 5.498, 5.969], [5.495, 11.758, 3.769], [5.44, 9.831, 0.035], [2.334, 1.946, 2.95], [9.113, 3.583, 2.467], [2.719, 7.601, 0.705], [11.038, 9.762, 9.545], [7.577, 6.286, 0.765], [9.934, 0.366, 0.023], [11.261, 13.914, 5.444], [5.487, 13.715, 14.198], [13.816, 0.262, 0.94], [7.162, 2.043, 11.539], [4.689, 7.136, 7.991], [11.752, 13.173, 11.888], [3.152, 13.72, 0.947], [2.304, 5.204, 1.138], [1.115, 7.83, 7.977], [13.079, 7.107, 0.686], [0.116, 2.528, 5.459], [9.217, 3.362, 12.996], [5.67, 7.838, 2.911], [1.632, 14.14, 10.087], [10.897, 3.372, 5.101], [2.228, 14.159, 6.099], [12.477, 5.37, 11.076], [6.733, 8.53, 8.618], [13.818, 14.273, 12.751], [11.971, 9.543, 4.655], [9.012, 10.457, 10.887], [13.703, 6.118, 5.29], [0.468, 6.156, 11.961]], "Te": [[1.051, 12.339, 11.889], [8.479, 2.801, 5.774], [4.313, 3.897, 0.11], [3.248, 10.508, 9.471], [0.622, 8.754, 14.108], [6.185, 9.306, 5.048], [11.071, 6.006, 5.102], [10.27, 3.801, 10.424], [4.633, 0.994, 12.167], [11.691, 12.444, 9.331], [13.814, 9.771, 7.737], [10.0, 5.351, 0.561], [7.81, 12.355, 2.498], [0.019, 4.705, 14.28], [11.34, 9.518, 2.004], [14.358, 8.341, 4.069], [5.501, 4.922, 6.954], [12.211, 6.608, 8.741], [0.26, 1.751, 11.046], [8.829, 6.979, 8.277], [2.855, 11.679, 5.488], [7.015, 8.724, 11.207], [13.038, 12.144, 4.827], [1.906, 3.209, 7.231], [11.274, 13.205, 1.71], [2.381, 4.68, 10.781], [5.658, 11.623, 12.594], [1.858, 1.62, 0.364], [7.053, 1.677, 8.88], [2.972, 7.989, 6.196], [11.581, 2.197, 13.614], [11.441, 7.452, 12.656], [7.865, 1.668, 1.023], [6.649, 5.354, 3.081], [0.927, 12.449, 1.543], [4.497, 0.503, 3.051], [12.295, 1.842, 6.841], [6.315, 4.745, 11.145]]}}, "run_times": ["melt and quench on a learned NEP in LAMMPS, and an anneal on PET-MAD-S 1.6, 6 runs (100 atoms): 849 to 1,056 s each on 4 vCPUs (AMD EPYC).", "r²SCAN+rVV10 relaxation in VASP, 6 runs (100 atoms): 564 to 1,374 s each on 16 vCPUs (AMD EPYC).", "r²SCAN response to a field in VASP, 3 runs (100 atoms): 2,328 to 3,195 s each on 16 vCPUs (AMD EPYC).", "r²SCAN+rVV10 force constants in VASP, 3 runs (100 atoms): 604 to 922 s each on 16 vCPUs (AMD EPYC).", "r²SCAN+rVV10 elastic constants in VASP, 6 runs (100 atoms): 655 to 1,265 s each on 16 vCPUs (AMD EPYC, Intel Xeon).", "HSE06 levels in VASP, 4 runs (100 atoms): 148 to 353 s each on 16 vCPUs (AMD EPYC).", "r²SCAN optical spectrum in VASP, 4 runs (100 atoms): 579 to 892 s each on 16 vCPUs (AMD EPYC).", "r²SCAN response to a field in VASP, with no result: 100 s on 16 vCPUs (AMD EPYC)."]}